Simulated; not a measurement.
{"formula": "Sr2MnTaO6", "space_group": "I4/mmm", "property": "magnetocrystalline anisotropy and orbital moments", "method": {"name": "r²SCAN with spin–orbit coupling, by second variation with a local stand-in for r²SCAN's exchange–correlation kernel in the spins' response", "program": "dft", "known_error": "Our tests hardly cover such a crystal, and so don't give its error."}, "notes": ["These values belong to the calculated collinear order, which may well not be the real one, and another order would have others.", "Orbital moments are means over a site's atoms, within atomic spheres, in second variation, and positive where parallel to the atom's spin.", "With so heavy an element, second variation can be a third off a self-consistent result.", "None of the insulators with first-row d³ or high-spin d⁵ ions that we set against measurement had a measured anisotropy over 0.3 meV per magnetic atom. Where the calculated one was larger, PBE and r²SCAN have differed by as much as a factor of two or three.", "The finest k-mesh has 512 points, with 142 empty bands and a smearing of 0.05 eV.", "The anisotropy is for 0 K, and includes the dipolar energy. We haven't tested the orbital moments against measurements.", "An element's sites are numbered as they come in the structure.", "The remaining notes are on the crystal's structure and ground state.", "In our tests on oxides, the gap in r²SCAN with a U missed measured ones by 0.5 eV on average, and was about as often too wide as too narrow.", "r²SCAN+U can choose the wrong magnetic order, or give one to a crystal that really has none."], "caution": "Some of these results are doubtful; see the notes after them.", "values": {"anisotropy_constant_MJ_per_m3": 1.22, "anisotropy_energy_meV_per_magnetic_atom": 0.96, "easy_axis": "c", "hard_axis": "[110]", "direction_is_clear_of_the_known_error": null, "orbital_moments_μB": {"spins along c": {"Mn": -0.032}, "spins along [1 −1 0]": {"Mn": -0.006}}}, "structure": {"cell": {"a": 5.502, "c": 8.318}, "sites": [["Sr", "4d", 0, 0.5, 0.25], ["Mn", "2a", 0, 0, 0], ["Ta", "2b", 0, 0, 0.5], ["O", "4e", 0, 0, 0.2637], ["O", "8h", 0.2461, 0.2461, 0]], "relaxed_in": "r²SCAN+U (U = 1.7 eV on Mn)", "starting_structure": "a calculated one from the Materials Project"}, "ground_state": {"method": "r²SCAN+U", "program": "dft", "energy_above_hull_meV_per_atom": 7, "magnetic_order": "antiferromagnetic"}, "notes_on_the_results": {"notes": ["In the calculated order, spins are opposed in all of the Mn–Mn pairs at 5.50 Å and in half at 5.70 Å. The real crystal's pattern can be another.", "These values may be far off, even in sign, since it is an insulator whose Mn has 4 of one spin's d orbitals, and none of the other's, over 80% full.", "Spin–orbit coupling is added to the collinear state by second variation. In r²SCAN the spin moments within atomic spheres are Mn ±3.22, O1 ±0.06 μB. This calculation leaves out the U, so its moments and gap differ from the ground state's. Without spin–orbit coupling, and on a rough k-mesh, the gap is about 0.5 eV.", "The easiest direction comes out as c. Spins along [1 −1 0] cost 0.96 meV per magnetic atom more, and along [110], the hardest, 1.24. The barrier between the first two is K = 1.22 MJ/m³. The order has less symmetry than the crystal, and this is for the domain whose spins are reversed by the shortest step along [1 −1 1] and kept by that along [111].", "In meV per magnetic atom, the energy along [1 −1 0] less that along c is made of +0.94 from spin–orbit coupling in second variation and +0.03 from the dipolar fields of every atom's moment, an anion's too (without a sample's shape). Half the change in each element's spin–orbit energy is Sr +0.00, Mn +0.98, Ta +0.02, O −0.04. That splits what two elements cause together equally between them, and would add up to the first part if second order were exact.", "The remaining notes are on the crystal's structure and ground state.", "The crystal lies 7 meV per atom above another structure of this formula, one from OQMD in space group P2_1/c."]}, "run_times": {"this_property": ["r²SCAN single point with force-theorem magnetic anisotropy, 2 runs (20 atoms, 64 k-points, spin-polarised): 37 s and 98 s (512-point k-mesh for the non-self-consistent bands) on 16 vCPUs (AMD EPYC).", "pymatgen, Ewald sums of magnetic dipoles: 1 s on 4 vCPUs (Intel Xeon).", "Together these used 36 vCPU-minutes."]}}